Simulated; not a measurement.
{"formula": "Sr2Zn2As3", "space_group": "C2/m", "property": "surface energy and band edges", "of": {"face": "(0 1 0)", "termination": "Sr2Zn2As3, with Sr2Zn2As3 at 2.14 Å beneath it as cut"}, "method": {"name": "r²SCAN on a slab, with HSE06 for the band edges that are marked so", "program": "dft", "known_error": "In our tests on ten faces, ionisation energies were on average 0.4 eV off in HSE06 and 0.8 in r²SCAN, and up to 1.1 and 1.7 too low (MgO), and seven faces' affinities 0.3 and 0.4 eV off on average, and up to 0.9 and 1.2; the surface energy is untested."}, "notes": ["The slab is bare and stoichiometric. A learned potential (PET-OMat) chose its cut and starting positions, from which r²SCAN relaxed it, with its middle held. A reconstruction may have been missed."], "caution": "Some of these results are doubtful; see the notes after them.", "structure": {"cell": {"a": 16.28, "b": 4.28, "c": 11.967, "beta": 126.31}, "sites": [["Sr", "4i", 0.1069, 0, 0.4505], ["Sr", "4i", 0.2337, 0, 0.8369], ["Zn", "4i", 0.0879, 0, 0.1493], ["Zn", "4i", 0.4618, 0, 0.187], ["As", "4i", 0.109, 0, 0.9563], ["As", "4i", 0.3498, 0, 0.7059], ["As", "4i", 0.4252, 0, 0.3751]], "relaxed_in": "r²SCAN", "starting_structure": "a measured one from the Crystallography Open Database", "slab": {"atoms": 112, "thickness_A": 17.1, "surface_cell": {"a": 11.97, "b": 13.32, "gamma": 79.9}}}, "values": {"surface_energy_J_per_m2": 0.76, "ionisation_energy_eV": 3.28, "electron_affinity_eV": 2.94, "ionisation_energy_hse06_eV": 3.44, "electron_affinity_hse06_eV": 2.78, "gap_at_face_eV": 0.34, "tensile_surface_stress_averaged_over_directions_N_per_m": 0.4, "outer_atoms_move_out_from_slab_middle_A": {"As": {"least": 0.02, "greatest": 0.18}, "Sr": {"least": -0.19, "greatest": 0.07}, "Zn": {"least": -0.52, "greatest": 0.53}}}, "ground_state": {"method": "r²SCAN", "program": "dft", "energy_above_hull_meV_per_atom": 0, "magnetic_order": "none"}, "notes_on_the_results": {"notes": ["Relaxing moves Zn atoms by up to 1.1 Å, so the values are of a face that has rearranged, and may no longer end as it was cut.", "The cut breaks 12.7 Sr–As (3.12 to 3.31 Å) and 5.1 Zn–As (2.55 to 2.56 Å) bonds per nm², besides 1.3 Zn–Zn (3.18 Å) contacts, for the two new faces together.", "The remaining notes are on the crystal's structure and ground state.", "In r²SCAN, a gap as narrow as this crystal's is often half the real one, or less."]}, "run_times": {"this_property": ["The learned potential PET-OMat, first guess at the structure, which DFT may not use (14 atoms): 7 s on 4 vCPUs (Intel Xeon).", "The learned potential PET-OMat, screening and relaxations of candidate slabs, 3 runs (at most 128 atoms): from 41 s (1 face) to 4.7 min (16 faces) on 16 vCPUs (AMD EPYC), summing to 6.4 min.", "r²SCAN relaxation in a fixed cell (42 atoms, 6 k-points, cell with vacuum, 5 steps): 3.5 min on 4 vCPUs (Intel Xeon Platinum 8375C).", "r²SCAN relaxation in a fixed cell, 6 runs (cell with vacuum): from 33 s (28 atoms, 18 k-points, 5 steps) to 3.4 min (70 atoms, 4 k-points, 10 steps) on 16 vCPUs (AMD EPYC), summing to 11 min.", "r²SCAN single point (42 atoms, 12 k-points, cell with vacuum): 3 s on one H100 GPU.", "r²SCAN single point (14 atoms, 120 k-points): 39 s on 4 vCPUs (Intel Xeon 6975P-C).", "r²SCAN single point, 10 runs: from 9 s (28 atoms, 15 k-points, cell with vacuum) to 2.5 min (112 atoms, 9 k-points, cell with vacuum) on 16 vCPUs (AMD EPYC), summing to 11 min.", "r²SCAN single point with band energies, 2 runs (cell with vacuum): 2.5 min (70 atoms, 12 k-points, bands at 17 k-points) and 5.6 min (112 atoms, 9 k-points, bands at 14 k-points) on 16 vCPUs (AMD EPYC).", "r²SCAN single point with band energies, 2 runs (14 atoms, bands at 1 k-point): 19 s (81 k-points) and 22 s (54 k-points) on 4 vCPUs (AMD EPYC).", "HSE06 single point with band energies (14 atoms, 54 k-points, bands at 6 k-points): 54 s on 16 vCPUs (AMD EPYC).", "HSE06 single point, 2 runs (4 k-points, cell with vacuum): 28 min (42 atoms) and 65 min (70 atoms) on 32 vCPUs (AMD EPYC).", "HSE06 single point (28 atoms, 15 k-points, cell with vacuum): 50 min on 16 vCPUs (AMD EPYC).", "Together these used 73 vCPU-hours and 3 s of an H100.", "These runs were for 3 cuts of its faces together."]}}